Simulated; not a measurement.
{"formula": "C14H15ClN2O2S", "space_group": "P-1", "property": "spin–orbit splittings at the band edges", "method": {"name": "r²SCAN with spin–orbit coupling", "program": "dft", "known_error": "In our tests on 11 semiconductors with no atom heavier than tellurium, r²SCAN's split-off energies were typically 5% under the measured ones (in Carrier and Wei, arXiv:cond-mat/0403409), while its gaps are usually too narrow, and its spin splittings have had only one test against measurement (Sakano et al., arXiv:1205.3005)."}, "notes": ["The bands, and so the gap, were made self-consistent with spin–orbit coupling, with no atom moved.", "The crystal has an inversion, which with time reversal keeps every level twofold, so no band's spins are split.", "Coordinates of k are in the reciprocal axes of the conventional cell.", "The remaining notes are on the crystal's structure and ground state.", "In a crystal of molecules, the gap in r²SCAN+rVV10 was typically 35 to 45% narrower than by G₀W₀ in our tests."], "structure": {"cell": {"a": 7.22, "b": 9.216, "c": 11.935, "alpha": 72.55, "beta": 88.58, "gamma": 69.84}, "sites": [["C", "2i", -0.0013, 0.2747, 0.3287], ["C", "2i", 0.0048, 0.8866, 0.1481], ["C", "2i", 0.1164, 0.9827, 0.1682], ["C", "2i", 0.1222, 0.1894, 0.2482], ["C", "2i", 0.1296, 0.7243, 0.1366], ["C", "2i", 0.1513, 0.6174, 0.3617], ["C", "2i", 0.1828, 0.3042, 0.9127], ["C", "2i", 0.1945, 0.0744, 0.8502], ["C", "2i", 0.2215, 0.5978, 0.2554], ["C", "2i", 0.2361, 0.4993, 0.4685], ["C", "2i", 0.34, 0.9268, 0.8295], ["C", "2i", 0.3792, 0.4565, 0.2578], ["C", "2i", 0.392, 0.3601, 0.4681], ["C", "2i", 0.4652, 0.3373, 0.3636], ["H", "2i", -0.0187, 0.1867, 0.4094], ["H", "2i", 0.0297, 0.7266, 0.3621], ["H", "2i", 0.0716, 0.348, 0.3529], ["H", "2i", 0.0833, 0.5782, 0.0385], ["H", "2i", 0.1475, 0.6452, 0.7152], ["H", "2i", 0.1389, 0.2744, 0.1656], ["H", "2i", 0.1825, 0.5148, 0.5511], ["H", "2i", 0.2511, 0.7367, 0.0823], ["H", "2i", 0.2696, 0.109, 0.2898], ["H", "2i", 0.2989, 0.8205, 0.867], ["H", "2i", 0.3437, 0.9467, 0.7346], ["H", "2i", 0.4281, 0.1508, 0.8661], ["H", "2i", 0.436, 0.4394, 0.176], ["H", "2i", 0.4116, 0.7717, 0.6344], ["H", "2i", 0.4877, 0.9035, 0.8661], ["O", "2i", 0.0192, 0.0924, 0.2213], ["O", "2i", 0.2878, 0.9608, 0.1433], ["N", "2i", 0.009, 0.6671, 0.0752], ["N", "2i", 0.2789, 0.18, 0.8688], ["S", "2i", 0.3078, 0.4078, 0.9525], ["Cl", "2i", 0.4972, 0.2114, 0.6012]], "relaxed_in": "r²SCAN+rVV10", "starting_structure": "a measured one from the Crystallography Open Database"}, "values": {"r²SCAN_gap_without_the_coupling_eV": 3.0, "r²SCAN_gap_with_the_coupling_eV": 3.0, "valence_top_at": "zone-boundary point k = (0.5, 0.5, 0)", "conduction_bottom_at": "Γ", "valence_spin_splitting_meV": 0, "valence_spin_splitting_coefficient_α_eV_Å": 0, "conduction_spin_splitting_meV": 0, "conduction_spin_splitting_coefficient_α_eV_Å": 0}, "ground_state": {"method": "r²SCAN+rVV10", "program": "dft", "energy_above_hull_meV_per_atom": 210, "magnetic_order": "none"}, "notes_on_the_results": {"notes": ["Without the coupling, neither edge is a threefold level that lies clear of the other bands, so no split-off energy is given.", "The remaining notes are on the crystal's structure and ground state.", "Its volume ends 6% smaller than in the measured structure from which it began. The calculation leaves out thermal and zero-point expansion."]}, "run_times": {"this_property": ["r²SCAN single point, 2 runs (70 atoms): 13 s (60 k-points) and 18 s (18 k-points) on 16 vCPUs.", "r²SCAN single point with band energies, 2 runs (70 atoms, 18 k-points): 27 s (bands at 95 k-points) and 39 s (bands at 44 k-points) on 16 vCPUs.", "r²SCAN+SOC single point with band energies (70 atoms, 18 k-points, with a search for the band edges over many further k-points): 57 s on 16 vCPUs (Intel Xeon).", "Together these used 41 vCPU-minutes."]}}